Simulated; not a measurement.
{"formula": "Sc2Mo3O12", "space_group": "Pbcn", "property": "point defect", "of": {"defect": "interstitial H"}, "method": {"name": "HSE06 supercell at one k-point, with the atoms held where r²SCAN left them after a search in PBEsol, and corrected for its size", "program": "VASP 6.6.1, with our DFT code for the band gap and the permittivities, and pydefect 0.10.1 for the correction", "known_error": "This sort of defect wasn't checked systematically, but donors' levels deeper than 0.1 eV were 0.3 eV from measured ones on average, and anion vacancies' 0.5 eV."}, "notes": ["Charges from +1 to −1 were calculated, in a supercell of 68 atoms whose images lie 9.6 Å apart. There, at one mean-value k-point, away from Γ, VASP relaxed eleven defect structures with PBEsol, and then, with r²SCAN, the best at each charge that the defect held. A relaxation stops, often at its first step in the second functional, once it is predicted to gain under 4 meV more in the first or 8 meV in the second, and that gain is counted. One that runs out of steps may have up to 50 meV left. The size correction (after Kumagai and Oba) uses a static permittivity of 8.4 to 9.1 by axis.", "Only its likeliest places were calculated, so a lower one may have been missed. Only the nearest neighbours are listed, so longer bonds may be left out.", "In such a compound of Mo, HSE06's gap may be too wide as well as too narrow, and the levels' depths err with it.", "The remaining notes are on the crystal's structure and ground state.", "In a wide-gap oxide of Ti, V, Nb, Ta, Mo or W, the gap in r²SCAN is typically 0 to 15% below the measured edge of absorption, by our tests."], "caution": "Some of these results are doubtful; see the notes after them.", "structure": {"cell": {"a": 13.296, "b": 9.591, "c": 9.686}, "sites": [["Sc", "8d", 0.119, 0.2492, 0.0349], ["Mo", "4c", 0, 0.9753, 0.25], ["Mo", "8d", 0.1447, 0.3968, 0.3804], ["O", "8d", 0.0275, 0.3231, 0.4225], ["O", "8d", 0.0592, 0.13, 0.8749], ["O", "8d", 0.0909, 0.0824, 0.1706], ["O", "8d", 0.1402, 0.4216, 0.9074], ["O", "8d", 0.1709, 0.3638, 0.2049], ["O", "8d", 0.2386, 0.3226, 0.4859]], "relaxed_in": "r²SCAN", "starting_structure": "a calculated one from the Materials Project"}, "values": {"host_band_gap_eV": 5.14, "stable_charges": [1, 0], "transition_levels": [{"charges": "+1/0", "above_valence_band_eV": 4.1, "below_conduction_band_eV": 1.04}]}, "ground_state": {"method": "r²SCAN", "program": "our DFT code", "energy_above_hull_meV_per_atom": 0, "magnetic_order": "none"}, "notes_on_the_results": {"notes": ["VASP then ran HSE06 on three of the defect's structures and on the perfect cell, with the atoms held. Those are the states that were stable in r²SCAN or might become so, and the hybrid hasn't tested any other charge. The valence-band top is the perfect cell's highest level, moved by r²SCAN's step from its k-point to the true top, and the gap of 5.1 eV is HSE06's by our DFT code.", "As the Fermi level rises through the gap, the defect's charge goes from +1 to 0. (+1/0) lies 4.10 eV above the valence-band top and 1.04 eV below the conduction-band bottom. No negative state was found to be stable in the gap (though the crossing (0/−1) lies only 0.06 eV inside the conduction band).", "Counting from the valence-band top, the study from r²SCAN's energies, in the same gap, has (+1/0) at 4.16 eV; (0/−1) at 4.84 eV.", "At a charge of +1, it has 1 O at 0.96 Å. At a charge of 0, with one unpaired electron and 82% of the atoms' spin on one Mo, it has 1 O at 0.97 Å.", "At a charge of −1, HSE06 leaves a force of 0.9 eV/Å, net of any in the perfect cell, on an atom of a localised state that misses being stable by 0.06 eV, so that state might gain up to some tenths of an eV by relaxing."]}, "run_times": {"this_property": ["Our DFT code, r²SCAN single point (68 atoms, 8 k-points): 30 s on 4 vCPUs (Intel Xeon 6975P-C).", "Our DFT code, HSE06 single point with band energies (68 atoms, 4 k-points, bands at 4 k-points): 8.2 min on 32 vCPUs (AMD EPYC).", "Our DFT code, r²SCAN single point with band energies (68 atoms, 3×3×3 k-mesh, bands at 4 k-points): 43 s on 4 vCPUs (AMD EPYC 9R45).", "Our DFT code, r²SCAN DFPT Γ-point phonons, permittivity and Born charges with their ground state (68 atoms, 8 k-points, further k-points of its own for the field's response): 12 s on one H100 GPU.", "pydefect, finite-size charge corrections, 13 runs: 2 to 3 s each on 4 vCPUs (AMD EPYC), summing to 34 s.", "Its runs, timed or not, include those on the perfect crystal, and the semilocal search for the defect's structures."]}}